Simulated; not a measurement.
{"formula": "K2MnF5·H2O", "space_group": "P2_1/m", "property": "Raman spectrum", "method": {"name": "harmonic modes at Γ, from force constants by displacements in r²SCAN+U, and Raman tensors by perturbation theory in PBEsol, with Placzek's formula for a powder's areas at 532 nm and 300 K, off resonance", "program": "The DFT code, with our own scripts for the modes, their symmetries and their areas", "known_error": "In our tests on 11 magnets with a gap, ten of them with a U, half of 62 measured Raman lines were met within 1.2%, and nine in ten within 3.8%."}, "notes": ["Strongest means of largest area. Widths aren't calculated, and a narrow line may stand taller.", "At third order the DFT code takes a magnet only in a GGA without a U, whose gap is usually far too narrow, and the response may then be several times too large. So the lines' areas, the permittivity and any longitudinal frequency are unsettled, and nothing that rests on them counts as a value.", "Only a few kinds of bond are examined in naming a mode's motion, so it may also stretch others.", "Scattering by magnons is left out.", "The remaining notes are on the crystal's structure and ground state.", "In our tests on five chlorides and bromides, the gap in r²SCAN with a U was up to 1.5 eV too narrow. We have tested no fluoride, whose gap may be several eV too narrow.", "r²SCAN+U can choose the wrong magnetic order, or give one to a crystal that really has none."], "caution": "Some of these results are doubtful; see the notes after them.", "structure": {"cell": {"a": 5.87, "b": 8.254, "c": 6.102, "beta": 96.93}, "sites": [["K", "2e", 0.0853, 0.25, 0.5269], ["K", "2e", 0.4993, 0.25, 0.1023], ["Mn", "2a", 0, 0, 0], ["O", "2e", 0.5661, 0.25, 0.5533], ["H", "4f", 0.3663, 0.6551, 0.3691], ["F", "2e", 0.946, 0.25, 1.0171], ["F", "4f", 0.2016, 0.0112, 0.2639], ["F", "4f", 0.2436, 0.0329, 0.8394]], "relaxed_in": "r²SCAN+U (U = 1.7 eV on Mn)", "starting_structure": "a measured one from the Crystallography Open Database"}, "values": {"lines_allowed_by_symmetry": 30, "strongest_line_cm-1": null, "strongest_line_percent_of_area": null, "strongest_line_efficiency_1e-9_per_cm_per_sr": null, "total_efficiency_1e-9_per_cm_per_sr": null, "lines": [{"frequency_cm-1": 26, "symmetry": "Ag", "area_percent_of_strongest": null, "kinetic_energy_and_motion": "F 58%, K 35%"}, {"frequency_cm-1": 53, "symmetry": "Ag", "area_percent_of_strongest": null, "kinetic_energy_and_motion": "F 81%"}, {"frequency_cm-1": 74, "symmetry": "Ag", "area_percent_of_strongest": null, "kinetic_energy_and_motion": "K 71%, O 17%"}, {"frequency_cm-1": 78, "symmetry": "Bg", "area_percent_of_strongest": null, "kinetic_energy_and_motion": "F 89%"}, {"frequency_cm-1": 90, "symmetry": "Ag", "area_percent_of_strongest": null, "kinetic_energy_and_motion": "F 58%, K 33%"}, {"frequency_cm-1": 114, "symmetry": "Ag", "area_percent_of_strongest": null, "kinetic_energy_and_motion": "F 46%, K 39%"}, {"frequency_cm-1": 117, "symmetry": "Bg", "area_percent_of_strongest": null, "kinetic_energy_and_motion": "K 66%, F 25%"}, {"frequency_cm-1": 132, "symmetry": "Ag", "area_percent_of_strongest": null, "kinetic_energy_and_motion": "K 89%"}, {"frequency_cm-1": 133, "symmetry": "Bg", "area_percent_of_strongest": null, "kinetic_energy_and_motion": "K 58%, F 22%, O 17%"}, {"frequency_cm-1": 148, "symmetry": "Ag", "area_percent_of_strongest": null, "kinetic_energy_and_motion": "K 68%, F 29%"}, {"frequency_cm-1": 154, "symmetry": "Ag", "area_percent_of_strongest": null, "kinetic_energy_and_motion": "O 49%, K 37%"}, {"frequency_cm-1": 159, "symmetry": "Bg", "area_percent_of_strongest": null, "kinetic_energy_and_motion": "K 47%, F 26%, O 24%"}, {"frequency_cm-1": 189, "symmetry": "Bg", "area_percent_of_strongest": null, "kinetic_energy_and_motion": "F 84%"}, {"frequency_cm-1": 206, "symmetry": "Ag", "area_percent_of_strongest": null, "kinetic_energy_and_motion": "O 45%, F 37%"}, {"frequency_cm-1": 236, "symmetry": "Bg", "area_percent_of_strongest": null, "kinetic_energy_and_motion": "F 56%, O 38%"}, {"frequency_cm-1": 249, "symmetry": "Ag", "area_percent_of_strongest": null, "kinetic_energy_and_motion": "F 98%"}, {"frequency_cm-1": 265, "symmetry": "Ag", "area_percent_of_strongest": null, "kinetic_energy_and_motion": "F 70%, O 25%"}, {"frequency_cm-1": 281, "symmetry": "Bg", "area_percent_of_strongest": null, "kinetic_energy_and_motion": "F 99%"}, {"frequency_cm-1": 291, "symmetry": "Ag", "area_percent_of_strongest": null, "kinetic_energy_and_motion": "F 98%"}, {"frequency_cm-1": 317, "symmetry": "Bg", "area_percent_of_strongest": null, "kinetic_energy_and_motion": "F 98%; stretches Mn–F"}, {"frequency_cm-1": 352, "symmetry": "Ag", "area_percent_of_strongest": null, "kinetic_energy_and_motion": "F 98%; stretches Mn–F"}, {"frequency_cm-1": 412, "symmetry": "Bg", "area_percent_of_strongest": null, "kinetic_energy_and_motion": "F 99%; stretches Mn–F"}, {"frequency_cm-1": 528, "symmetry": "Ag", "area_percent_of_strongest": null, "kinetic_energy_and_motion": "F 100%; stretches Mn–F"}, {"frequency_cm-1": 538, "symmetry": "Bg", "area_percent_of_strongest": null, "kinetic_energy_and_motion": "F 96%; stretches Mn–F"}, {"frequency_cm-1": 619, "symmetry": "Bg", "area_percent_of_strongest": null, "kinetic_energy_and_motion": "H 93%; turns H₂O groups"}, {"frequency_cm-1": 690, "symmetry": "Ag", "area_percent_of_strongest": null, "kinetic_energy_and_motion": "H 95%; turns H₂O groups"}, {"frequency_cm-1": 741, "symmetry": "Bg", "area_percent_of_strongest": null, "kinetic_energy_and_motion": "H 99%; turns H₂O groups"}, {"frequency_cm-1": 1659, "symmetry": "Ag", "area_percent_of_strongest": null, "kinetic_energy_and_motion": "H 93%; bends H₂O groups"}, {"frequency_cm-1": 3535, "symmetry": "Ag", "area_percent_of_strongest": null, "kinetic_energy_and_motion": "H 96%; stretches O–H symmetrically"}, {"frequency_cm-1": 3598, "symmetry": "Bg", "area_percent_of_strongest": null, "kinetic_energy_and_motion": "H 92%; stretches O–H antisymmetrically"}], "optical_modes_by_where_symmetry_allows_them": {"Raman": "17Ag + 13Bg", "infrared": "15Au + 18Bu"}, "mean_electronic_permittivity_in_PBEsol": null}, "ground_state": {"method": "r²SCAN+U", "program": "dft", "energy_above_hull_meV_per_atom": 0, "magnetic_order": "antiferromagnetic"}, "notes_on_the_results": {"notes": ["Those differ slightly, which adds to the error of any difference between the runs, and can by itself fail a check.", "Its lines under 50 cm⁻¹ aren't counted among the strongest, in the shares or in the efficiencies. They lie close to the laser's own line, and their areas go nearly as the inverse square of an unsure frequency. As calculated, and in percent of the strongest line above 50 cm⁻¹, the area is 112 at 26 cm⁻¹.", "By the unsettled areas, the line of largest area above 50 cm⁻¹, at 528 cm⁻¹ and of symmetry Ag, has an efficiency of 39.0 × 10⁻⁹ per cm and steradian, and 15% of the area of all the lines above 50 cm⁻¹. Together, they have 253 × 10⁻⁹ per cm and steradian.", "The line at 3535 cm⁻¹ is 84% as strong as the strongest, so a small error could make them change places.", "In the vibration at 528 cm⁻¹, with the largest move of an atom taken as 0.1 Å, the first-order changes of length include 0.00 to +0.10 Å for Mn–F (1.85 to 2.09 Å long, and changing most at 1.85) and −0.03 to 0.00 Å for K–F (2.68 to 3.20 Å long, and changing most at 2.68).", "For the three strongest lines above 50 cm⁻¹ by the unsettled areas, the sites with at least 15% of the kinetic energy are: F3 (62%) and F2 (37%) in the Ag line at 528 cm⁻¹; H (96%) in the Ag line at 3535 cm⁻¹; F3 (27%), K2 (25%) and F1 (24%) in the Ag line at 90 cm⁻¹. An element's sites are numbered in the structure's order.", "The Raman tensors hadn't quite settled with the k-points and the real-space grids. The DFT code bounds their error by 20% of the largest entry, and a strength goes as their square.", "With a least direct gap of only 0.90 eV in PBEsol, the Raman strengths are rough, and in our test a gap of 1.2 eV gave ZnO the wrong strongest line. They grow fast as a gap narrows, so any error in the gap shows in them, and a laser of 2.33 eV that is near the real gap, or above it, gives other strengths, by resonance.", "A separate calculation of its harmonic spectrum, by frozen waves, found no imaginary mode at its own wavevectors."]}, "run_times": {"this_property": ["r²SCAN+U finite-difference Γ-point phonons with their ground state (22 atoms, 60 k-points, spin-polarised): 20 min on 16 vCPUs (Intel Xeon).", "PBEsol single point (22 atoms, 36 k-points, spin-polarised): 39 s on 4 vCPUs (Intel Xeon).", "PBEsol DFPT Raman tensors and χ⁽²⁾ with their ground state (22 atoms, 48 k-points, 4×4×4 k-mesh for the field's response in a reduced basis, spin-polarised): 46 min on 16 vCPUs (Intel Xeon).", "PBEsol single point (22 atoms, 36 k-points, spin-polarised): 62 s on 4 vCPUs (Intel Xeon).", "PBEsol single point (22 atoms, 126 k-points, spin-polarised): 41 s on 16 vCPUs (Intel Xeon).", "PBEsol single point with band energies, 3 runs (22 atoms, 126 k-points, spin-polarised): from 46 s (bands at 15 k-points) to 1.9 min (bands at 244 k-points) on 16 vCPUs (Intel Xeon), summing to 3.6 min.", "Together these used 19 vCPU-hours."]}}